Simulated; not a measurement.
{"formula": "MgSiAs2", "space_group": "I-42d", "property": "vacancy", "of": {"defect": "Mg vacancy", "charge": 0}, "method": {"name": "r²SCAN supercell, relaxed in a fixed cell", "program": "dft", "known_error": "In 25 pure metals the vacancy's energy was 0.3 eV from the measured one on average and up to 1.1 eV off, and five vacancies other than O's in compounds with a gap were 0.2 to 1.1 eV too low; no alloy or metallic compound was checked, and of magnetic compounds only two oxides, whose O vacancies were 0.3 and 0.9 eV too high."}, "notes": ["It is in a supercell of 64 atoms that repeats every 11.8 Å.", "In the compound the chemical potential of Mg is at most its element's, and wherever it is lower, the vacancy costs less by as much.", "Only the neutral defect was calculated, though in a crystal with a gap a charged one may cost less.", "The remaining notes are on the crystal's structure and ground state.", "The gap in r²SCAN is typically 20 to 30% too narrow, by our tests."], "values": {"formation_energy_with_its_atom_put_in_its_element_eV": 3.64, "the_same_with_no_atom_moved_eV": 3.89, "element_as": "hcp Mg (space group P6_3/mmc)", "change_of_net_moment_muB": 0.0}, "structure": {"cell": {"a": 5.916, "c": 10.691}, "sites": [["Mg", "4a", 0, 0, 0], ["Si", "4b", 0, 0, 0.5], ["As", "8d", 0.2867, 0.25, 0.125]], "relaxed_in": "r²SCAN", "starting_structure": "a calculated one from the Materials Project"}, "ground_state": {"method": "r²SCAN", "program": "dft", "energy_above_hull_meV_per_atom": 0, "magnetic_order": "none"}, "notes_on_the_results": {"notes": ["Relaxing moves the nearest atoms: 4 As by between 0.29 Å inwards and 0.02 Å outwards.", "Some of its spins oppose each other, with up to 0.2 μB on one atom. The crystal's gap in r²SCAN is 1.53 eV, and the vacancy leaves 2.0 empty states about 0.3 eV above the valence band.", "A learned potential (PET-OMat) gave DFT its first guess, and found no other low minimum by pushing the atoms around this vacancy. Two further starting structures for DFT had a new bond between two of the vacancy's anions. One of those gave the lowest form, though those anions moved apart again. Also relaxed: the same site from its first guess, 0.07 eV higher (its largest move is As's 0.19 Å)."]}, "run_times": {"this_property": ["The learned potential PET-OMat, relaxations of a supercell with a vacancy (63 atoms, 1 defect position): 25 s on 16 vCPUs (Intel Xeon).", "r²SCAN relaxation in a fixed cell, 8 runs (9 k-points): from 35 s (63 atoms, 5 steps) to 3.5 min (63 atoms, spin-polarised, 8 steps) on 16 vCPUs (AMD EPYC), summing to 12 min.", "r²SCAN single point, 16 runs (63 atoms, spin-polarised): from 40 s to 3.2 min (both of those: 9 k-points) on 16 vCPUs (AMD EPYC), summing to 23 min.", "r²SCAN single point, 2 runs (8 atoms): 5 s (128 k-points) and 8 s (72 k-points) on 4 vCPUs (Intel Xeon 6975P-C).", "Together these used 9.6 vCPU-hours.", "Its runs, timed or not, include those on the perfect crystal, but not any shared ones behind its element's energy."]}}